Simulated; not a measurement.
{"formula": "La9In4", "space_group": "I4/m", "property": "magnetic moments under pressure", "method": {"name": "r²SCAN, from cells of slightly less and more volume with the shape and atoms relaxed, at 0 K", "program": "dft", "known_error": "In our tests of r²SCAN on three strongly magnetic metals, the net moment's fall with pressure was within 12% of the measured one in two of them, but three times too small in YFe₂, and in 29 crystals whose d ln m/d ln V was 1 or more, another meta-GGA found no magnetic order in half, and typically differed by a factor of two in the rest."}, "caution": "The crystal's structure or ground state is in some doubt; see the notes after the results.", "structure": {"cell": {"a": 12.93, "c": 5.291}, "sites": [["La", "2a", 0, 0, 0], ["La", "8h", 0.0945, 0.3746, 0], ["La", "8h", 0.3053, 0.5976, 0], ["In", "8h", 0.1119, 0.7712, 0]], "relaxed_in": "r²SCAN", "starting_structure": "a calculated one, made by putting other elements into a structure from the Materials Project or the Crystallography Open Database and relaxing it with the learned potential PET-OMat"}, "values": {"log_moment_slope_with_log_volume": 3.2, "hydrostatic_bulk_modulus_GPa": 36.0}, "ground_state": {"method": "r²SCAN", "program": "dft", "energy_above_hull_meV_per_atom": 23, "magnetic_order": "ferromagnetic", "kind_of_order_is_decided_in_this_method": false}, "notes_on_the_results": {"notes": ["With 2% less and more volume (steps of 0.02 in ln V), and the shape and atoms relaxed, in the same magnetic order, the pressure changes by +0.75 and −0.70 GPa, which is a bulk modulus of 36.0 GPa. Each 1% of volume changes a by 0.23% and c by 0.53%.", "The integral of the spin density's size, which is 0.13 μB per atom, changes by −6.98% when squeezed and by +5.80% when stretched, so d ln m/d ln V is 3.20. The net moment changes by +0.036 and −0.126 μB per formula unit.", "The remaining notes are on the crystal's structure and ground state.", "The magnetic order is undecided, since a rougher run with opposed spins, which are slight within the atomic spheres, ended near or below parallel spins and wasn't followed up. DFT often gives a metal weak moments that the real one lacks, so this one's may not be real."]}, "run_times": {"this_property": ["r²SCAN relaxation in a fixed cell, 5 runs (13 atoms, 192 k-points, spin-polarised): from 61 s (3 steps) to 2.1 min (4 steps) on 16 vCPUs (AMD EPYC), summing to 8.9 min."]}}